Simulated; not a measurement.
{"formula": "C8H6O5Zn", "space_group": "C2/c", "property": "lattice thermal conductivity", "of": {"temperature_K": 600}, "method": {"name": "the phonons' Boltzmann equation by relaxation times, with three-phonon and isotope scattering, and wave-like tunnelling between branches, on forces from r²SCAN+rVV10", "program": "The DFT code and phono3py 4.13, with our own scripts for the force constants", "known_error": "In our tests near 300 K, some in PBEsol, crystals that were too anharmonic for this method or had imaginary modes came out at 0.3 to 4 times the measured value."}, "notes": ["Hydrogen's zero-point motion is large, and its effect on the force constants is left out. An element's sites are numbered in the order in which the structure lists them.", "Wavevectors q are in the reciprocal axes of the conventional cell.", "The remaining notes are on the crystal's structure and ground state.", "The gap in r²SCAN+rVV10 is typically 20 to 30% too narrow, by our tests."], "caution": "Some of these results are doubtful; see the notes after them.", "values": {"conductivity_W_per_m_K": null}, "structure": {"cell": {"a": 17.934, "b": 6.446, "c": 6.862, "beta": 92.5}, "sites": [["Zn", "4e", 0, 0.1897, 0.25], ["H", "8f", 0.0231, 0.4095, 0.848], ["H", "8f", 0.1392, 0.4626, 0.0701], ["H", "8f", 0.233, 0.1046, 0.3661], ["C", "8f", 0.1024, 0.0851, 0.9257], ["C", "8f", 0.1787, 0.1708, 0.9632], ["C", "8f", 0.1879, 0.3709, 0.0388], ["C", "8f", 0.2411, 0.0503, 0.9245], ["O", "4e", 0, 0.4959, 0.25], ["O", "8f", 0.0459, 0.193, 0.9653], ["O", "8f", 0.0972, 0.0947, 0.3525]], "relaxed_in": "r²SCAN+rVV10", "starting_structure": "a measured one from the Crystallography Open Database"}, "ground_state": {"method": "r²SCAN+rVV10", "program": "dft", "energy_above_hull_meV_per_atom": 148, "magnetic_order": "none"}, "notes_on_the_results": {"notes": ["The conductivity isn't settled, since the fitted force constants give imaginary phonons, among them one of 10i cm⁻¹ at q = (0, 1/5, 0) (in the Brillouin zone of C2/c), with 42% of its kinetic energy on O (18% on O1 and 13% on O2), 32% on C and 23% on Zn, which may be the fit's error or a real instability.", "With the imaginary modes simply left out, phono3py gives 1.4 W/(m K) at 600 K, as a mean over directions, with principal values from 0.65 to 2.1. That is by relaxation times and tunnelling, and without four-phonon scattering. It may be far off, and counts as no value. In our test in DFT, five real crystals with modes of up to 110i cm⁻¹ came out at 0.3 to 1.9 times their measured conductivities.", "Its harmonic spectrum, by frozen waves, leaves it unsettled whether any mode is imaginary. The lowest came out at 16i cm⁻¹ at q = (1, 1/3, 0)."]}, "run_times": {"this_property": ["Drawing of randomly displaced supercells: 6 s on 4 vCPUs (AMD EPYC).", "r²SCAN+rVV10 single point, 74 runs: from 5 s (120 atoms, 4 k-points) to 39 s (200 atoms, 4 k-points) on 16 vCPUs, summing to 17 min.", "r²SCAN DFPT permittivity and Born charges with their ground state (40 atoms, 24 k-points, further k-points of its own for the field's response): 11 s on 16 vCPUs (AMD EPYC).", "phono3py, harmonic phonons, after a fit of force constants to given forces (40 atoms, 150 q-points): 13 min on 16 vCPUs (Intel Xeon).", "phono3py, phonon Boltzmann transport by relaxation times with three-phonon scattering, after a fit of force constants to given forces (40 atoms, 150 q-points): 20 min on 16 vCPUs (Intel Xeon).", "Together these used 13 vCPU-hours."]}}